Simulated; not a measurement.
{"formula": "Y2ScInS6", "space_group": "R3", "property": "point defect", "of": {"defect": "In vacancy"}, "method": {"name": "HSE06 supercell at one k-point, with the atoms held where r²SCAN left them after a search in PBEsol, and corrected for its size", "program": "VASP 6.6.1, with our DFT code for the band gap and the permittivities, and pydefect 0.10.1 for the correction"}, "notes": ["Charges from +3 to −3 were calculated, in a supercell of 50 atoms whose images lie 9.8 Å apart. There, at one mean-value k-point, away from Γ, VASP relaxed 48 defect structures with PBEsol, and then, with r²SCAN, the best at each charge that the defect held. A relaxation stops, often at its first step in the second functional, once it is predicted to gain under 4 meV more in the first or 8 meV in the second, and that gain is counted. One that runs out of steps may have up to 50 meV left. The size correction (after Kumagai and Oba) uses a static permittivity of 18 to 20 by axis.", "At a charge of −1 or above, the vacancy's holes can bond the anions around it in many ways. So further starting structures brought those anions together, or moved one towards the empty site. The most promising new structures, if any, were also relaxed in r²SCAN, and count where it finds them clearly lower. A still lower one isn't ruled out.", "Only the nearest neighbours are listed, so longer bonds may be left out.", "The remaining notes are on the crystal's structure and ground state.", "The gap in r²SCAN is typically 20 to 30% too narrow, by our tests."], "caution": "Some of these results are doubtful; see the notes after them.", "values": {"host_band_gap_eV": 2.65, "stable_charges": null, "transition_levels": [{"charges": "+3/+1", "above_valence_band_eV": null, "below_conduction_band_eV": null}, {"charges": "+1/-1", "above_valence_band_eV": null, "below_conduction_band_eV": null}, {"charges": "-1/-3", "above_valence_band_eV": 1.36, "below_conduction_band_eV": 1.29}]}, "structure": {"cell": {"a": 6.731, "c": 17.961}, "sites": [["Y", "3a", 0, 0, 0], ["Y", "3a", 0, 0, 0.4954], ["Sc", "3a", 0, 0, 0.6978], ["In", "3a", 0, 0, 0.2024], ["S", "9b", 0.0415, 0.348, 0.7683], ["S", "9b", 0.0427, 0.684, 0.2684]], "relaxed_in": "r²SCAN", "starting_structure": "a calculated one from the Alexandria database"}, "ground_state": {"method": "r²SCAN", "program": "our DFT code", "energy_above_hull_meV_per_atom": 52, "magnetic_order": "none"}, "notes_on_the_results": {"notes": ["VASP then ran HSE06 on seven of the defect's structures and on the perfect cell, with the atoms held. Those are the states that were stable in r²SCAN or might become so, and the hybrid hasn't tested any other charge. The valence-band top is the perfect cell's highest level, moved by r²SCAN's step from its k-point to the true top, and the gap of 2.6 eV is HSE06's by our DFT code.", "As the Fermi level rises through the gap, the defect's charge seems to go from +3 to +1, then −1, then −3. (+3/+1) isn't settled, and came out 0.55 eV above the valence-band top and 2.09 eV below the conduction-band bottom. It takes more than one electron at once (negative U), and there the charge +2 lies 0.45 eV higher. (+1/−1) isn't settled: at a charge of 0, its hole might trap itself in so polar a crystal, and no distortion that would trap it was calculated. Whatever that state's energy, the charges +1 and −1 cross 1.22 eV above the valence-band top and 1.43 eV below the conduction-band bottom, so the acceptor level is at least that deep. The charge of +1 may not be stable at all, since the state at a charge of 0 may lie lower. (−1/−3) lies 1.36 eV above the valence-band top and 1.29 eV below the conduction-band bottom. It takes more than one electron at once (negative U), and there the charge −2 lies 0.44 eV higher.", "Counting from the valence-band top, the study from r²SCAN's energies, in the same gap, has (+3/+1) at 0.46 eV; (+1/−1) unsettled at 1.13 eV; (−1/−3) at 1.27 eV.", "At a charge of −3, its 6 nearest S (at first 2.57 to 2.74 Å away) move about 0.1 Å outwards. At a charge of −1, one S atom nearby moves 1.1 Å, and then has 1 S at 2.09 Å, while one other S atom moves 0.6 Å. At a charge of +1, one S atom nearby moves 2.4 Å, and then has 2 S at 2.10 Å. At a charge of +3, one S atom nearby moves 2.4 Å, and then has 2 S at 2.09 Å, while one other S atom moves 1.3 Å towards the site, and 5 atoms have between them formed 3 S–S bonds of 2.09 Å.", "HSE06 often makes so wide a gap too narrow, by a few tenths of an eV or, in the widest, by over 2 eV, so levels may lie further from one edge or both than is given, and one just inside the true gap may be missed."], "on_the_method": {"known_error": "This sort of defect wasn't checked systematically, but donors' levels deeper than 0.1 eV were 0.3 eV from measured ones on average, and anion vacancies' 0.5 eV."}}, "run_times": {"this_property": ["Our DFT code, r²SCAN single point (10 atoms, 50 k-points): 8 s on 4 vCPUs (Intel Xeon).", "Our DFT code, HSE06 single point with band energies (10 atoms, 50 k-points, bands at 2 k-points): 43 s on 16 vCPUs (AMD EPYC).", "Our DFT code, r²SCAN single point with band energies (10 atoms, 98 k-points, bands at 4 k-points): 13 s on 4 vCPUs (Intel Xeon).", "Our DFT code, r²SCAN DFPT Γ-point phonons, permittivity and Born charges with their ground state (10 atoms, 4×4×4 k-mesh, further k-points of its own for the field's response): 39 s on 16 vCPUs (Intel Xeon).", "pydefect, finite-size charge corrections, 70 runs: 1 to 4 s each on 4 vCPUs, summing to 2.4 min.", "Its runs, timed or not, include those on the perfect crystal, and the semilocal search for the defect's structures."]}}